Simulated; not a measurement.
{"formula": "C9H13ClN2O5", "space_group": "P-1", "property": "relaxed structure and formation energy", "method": {"name": "r²SCAN+rVV10", "program": "dft", "known_error": "On molecular and organic crystals with hydrogen in our tests, none with a Hubbard U, it put 14 formation energies 0.1 eV per atom below their measured enthalpies, and made volumes 5% too small, on average. Its competing phases and elements may have used any of our builds. Put on one zero, their energies agreed within 0.13 meV per atom in nine of ten, but about one magnetic run in fifty ended in another state."}, "notes": ["The hull is built from a list of measured and predicted phases of these elements, in the same method. Most of those were relaxed by a learned potential and then loosely by DFT, which in a few left the potential's cell as it was.", "The formation energy leaves out zero-point energy, which matters with so much hydrogen, and in our tests those of compounds rich in N–H bonds lay 0.06 to 0.19 eV per atom below their measured enthalpies.", "The cohesive energy is relative to free atoms, and not to free molecules.", "An organic compound can lie far above the hull and still keep, since its bonds change only over high barriers.", "The groups are judged by their atoms' distances, and leave out bonds to metals.", "A label such as C1 counts that element's sites, in the structure's order.", "The formation energy is relative to graphite, H₂ molecules, O₂ molecules, N₂ molecules and Cl₂ molecules.", "Our list of phases has no other structure of this formula, so none was compared.", "In a crystal of molecules, the gap in r²SCAN+rVV10 was typically 35 to 45% narrower than by G₀W₀ in our tests."], "structure": {"cell": {"a": 4.818, "b": 8.852, "c": 13.022, "alpha": 91.6, "beta": 89.18, "gamma": 102.29}, "sites": [["C", "2i", -0.0071, 0.4714, 0.1752], ["C", "2i", 0.1259, 0.6384, 0.8975], ["C", "2i", 0.1181, 0.1816, 0.169], ["C", "2i", 0.1495, 0.7369, 0.535], ["C", "2i", 0.1823, 0.4353, 0.2456], ["C", "2i", 0.2083, 0.9286, 0.3912], ["C", "2i", 0.247, 0.2891, 0.2416], ["C", "2i", 0.2787, 0.7803, 0.4294], ["C", "2i", 0.3275, 0.5531, 0.3234], ["H", "2i", 0.0207, 0.0855, 0.6189], ["H", "2i", -0.034, 0.636, 0.3373], ["H", "2i", 0.0574, 0.4155, 0.8263], ["H", "2i", 0.0826, 0.2882, 0.4695], ["H", "2i", 0.1474, 0.8596, 0.9528], ["H", "2i", 0.1518, 0.0649, 0.1603], ["H", "2i", 0.2154, 0.6346, 0.5625], ["H", "2i", 0.2149, 0.8324, 0.5904], ["H", "2i", 0.2705, 0.6184, 0.9561], ["H", "2i", 0.2784, 1.0234, 0.4466], ["H", "2i", 0.3117, 0.9578, 0.3172], ["H", "2i", 0.3964, 0.2604, 0.2952], ["H", "2i", 0.5089, 0.792, 0.4318], ["O", "2i", 0.2779, 0.0848, 0.963], ["O", "2i", 0.2721, 0.8274, 0.1145], ["O", "2i", 0.3104, 0.1421, 0.7859], ["O", "2i", 0.417, 0.3441, 0.9124], ["O", "2i", 0.4303, 0.4498, 0.6478], ["N", "2i", 0.0617, 0.7785, 0.8978], ["N", "2i", 0.1762, 0.6555, 0.3552], ["Cl", "2i", 0.4325, 0.1858, 0.8856]], "relaxed_in": "r²SCAN+rVV10", "before_relaxation": {"source": "a measured one from the Crystallography Open Database", "space_group": "P-1", "cell": {"a": 4.934, "b": 8.973, "c": 13.715, "alpha": 93.05, "beta": 91.07, "gamma": 101.01}, "sites": [["C", "2i", 0.0028, 0.4705, 0.1744], ["C", "2i", 0.1098, 0.6358, 0.898], ["C", "2i", 0.1305, 0.186, 0.1637], ["C", "2i", 0.1502, 0.7312, 0.527], ["C", "2i", 0.1865, 0.434, 0.2429], ["C", "2i", 0.1952, 0.914, 0.3925], ["C", "2i", 0.2509, 0.2898, 0.2365], ["C", "2i", 0.2703, 0.7705, 0.4282], ["C", "2i", 0.3249, 0.5485, 0.3217], ["H", "2i", 0.002, 0.0989, 0.6144], ["H", "2i", 0.003, 0.6333, 0.3336], ["H", "2i", 0.0437, 0.4337, 0.8223], ["H", "2i", 0.0476, 0.284, 0.4779], ["H", "2i", 0.1202, 0.8401, 0.9455], ["H", "2i", 0.1709, 0.0889, 0.1592], ["H", "2i", 0.2039, 0.6397, 0.5468], ["H", "2i", 0.2185, 0.8129, 0.5744], ["H", "2i", 0.2303, 0.612, 0.9451], ["H", "2i", 0.2632, 0.9974, 0.4388], ["H", "2i", 0.2767, 0.9348, 0.3305], ["H", "2i", 0.3751, 0.2637, 0.2813], ["H", "2i", 0.472, 0.7849, 0.4342], ["O", "2i", 0.2732, 0.0877, 0.9554], ["O", "2i", 0.2889, 0.8292, 0.1068], ["O", "2i", 0.3117, 0.1454, 0.7933], ["O", "2i", 0.4067, 0.3375, 0.9161], ["O", "2i", 0.4371, 0.4521, 0.6513], ["N", "2i", 0.0451, 0.774, 0.9005], ["N", "2i", 0.1706, 0.645, 0.3555], ["Cl", "2i", 0.4262, 0.1823, 0.8868]]}}, "values": {"formation_energy_eV_per_atom": -0.215, "energy_above_hull_meV_per_atom": 461, "cohesive_energy_eV_per_atom": 4.38, "band_gap_eV": 3.04, "gap_is_direct": false, "least_direct_gap_eV": 3.12, "density_g_per_cm3": 1.62, "volume_Å3_per_atom": 9.04, "magnetic_order": "none", "covalent_groups_of_non_metals_per_formula_unit": {"C9H13N2O": 1, "ClO4": 1}, "dimensions_of_bonding": 0, "is_polar": false, "nearest_neighbours_Å": {"H–N": 1.02, "C–H": 1.08, "C–O": 1.24, "C–C": 1.38, "O–Cl": 1.44}, "neighbours": {"C1 and C7": "1 H at 1.08 Å and 2 C at 1.38 to 1.39 Å (C–C–C 119°)", "C2 and C3": "1 H at 1.08 Å, 1 N at 1.34 Å and 1 C at 1.38 Å (N–C–C 119°)", "C4 and C6": "3 H at 1.09 Å and 1 C at 1.52 to 1.53 Å", "C5": "3 C (2 at 1.39 and 1 at 1.50 Å)", "C8": "1 H at 1.09 Å, 1 N at 1.46 Å and 2 C at 1.52 and 1.53 Å", "C9": "1 O at 1.24 Å, 1 N at 1.33 Å (O–C–N 125°) and 1 C at 1.50 Å", "H1, H3, H4, H6, H7, H8, H9, H10, H11, H12 and H13": "1 C at 1.08 to 1.09 Å", "H2 and H5": "1 N at 1.02 to 1.03 Å, facing 1 O at 1.91 to 1.96 Å (N–H···O 137 to 157°)", "O1, O2, O3 and O4": "1 Cl at 1.44 to 1.45 Å", "O5": "1 C at 1.24 Å", "N1 and N2": "1 H at 1.02 to 1.03 Å and 2 C at 1.33 to 1.46 Å (C–N–C 123 to 124°)", "Cl": "4 O (1 at 1.44 and 3 at 1.45 Å)"}, "lowest_mixture_of_other_formulas": [{"formula": "NH4HCO3", "space_group": "Pccn", "share_of_atoms": 0.333, "formation_energy_eV_per_atom": -0.965, "structure_is_from": "the Materials Project"}, {"formula": "C", "share_of_atoms": 0.267}, {"formula": "H2O", "space_group": "R-3", "share_of_atoms": 0.2, "formation_energy_eV_per_atom": -1.067, "structure_is_from": "the Materials Project"}, {"formula": "NH4Cl", "space_group": "P-43m", "share_of_atoms": 0.2, "formation_energy_eV_per_atom": -0.706, "structure_is_from": "the Materials Project"}], "energy_above_that_mixture_meV_per_atom": 461}, "measured": ["Measured at 298 K: a = 4.934 Å, b = 8.973 Å, c = 13.715 Å, α = 93.05°, β = 91.07° and γ = 101.01° (Wang, Acta Crystallographica E, 2010; COD 2226118). The relaxed volume is 8.8% smaller. In the measured cell, the relaxed fractional coordinates put every atom but H within 0.14 Å of its measured place, and every H within 0.32 Å. A measured place of H is often rough, above all where it was found with X-rays, which hardly see H and put it too near the atom that it is bonded to."], "notes_on_the_results": {"notes": ["DFT reaches this structure both by itself and after a learned potential has taken the relaxation's first steps. No distortion of lower symmetry was looked for, except any that an order of spins or orbitals brings, so the crystal may be unstable against one.", "Its volume ends 9% smaller than in the measured structure from which it began. The calculation leaves out thermal and zero-point expansion.", "The strongest bonds, judged by their lengths, form separate C₉H₁₃ON₂ and ClO₄ groups, and the shortest contact between those is H–O at 1.91 Å. That joins two of one kind of part, and not parts of different kinds. Between atoms other than H it is O–N at 2.80 Å.", "No moments survive from a start with parallel spins.", "The band gap is indirect, from the zone-boundary point k = (0, 0.5, 0) to the zone-boundary point k = (0.5, −0.5, 0). The least direct gap lies at the zone-boundary point k = (0, 0.5, 0). Here k is in the reciprocal axes of the conventional cell."]}, "run_times": {"relaxation_and_ground_state": ["The learned potential PET-MAD, first guess at the structure, which DFT may not use (60 atoms): 34 s on 4 vCPUs (AMD EPYC).", "r²SCAN+rVV10 single point, 2 runs (60 atoms, 16 k-points, spin-polarised): 20 to 29 s each on 16 vCPUs (Intel Xeon).", "r²SCAN+rVV10 relaxation, 4 runs (60 atoms): from 11 s (12 k-points, 7 steps) to 56 s (16 k-points, 14 steps) on 16 vCPUs, summing to 97 s.", "r²SCAN+rVV10 single point with band energies, 2 runs (60 atoms, 20 k-points): 12 s (bands at 36 k-points) and 16 s (bands at 82 k-points) on 16 vCPUs (AMD EPYC).", "Together these used 49 vCPU-minutes."]}}